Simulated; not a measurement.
{"formula": "CaIrZn11", "space_group": "C2/m", "property": "electric field gradients and quadrupole couplings", "method": {"name": "r²SCAN", "program": "dft", "known_error": "These runs use's own PAW data, which differ from the ground state's."}, "notes": ["The gradients are for atoms at rest. Vzz is the tensor's principal value of largest size. A coupling is the size of eQVzz/h, for the isotope's tabulated quadrupole moment Q (Stone, IAEA, INDC(NDS)-0833, 2021). A site's number counts its element's sites in the structure's order.", "Spin–orbit coupling is left out, which can move the gradients at and beside Ir. In our tests it moved some heavy elements' by next to nothing, and Bi's in Bi₂Se₃ by over half.", "At Ca, Zn1, Zn2, Zn3 and Zn4, a coarser mesh of k-points may change the gradient by up to a quarter, or by 0.04 × 10²¹ V/m² where it is small."], "caution": "Some of these results are doubtful; see the notes after them.", "values": {"sites": {"Ca": {"Vzz_1e21_V_per_m2": -2.07, "asymmetry": 0.18, "isotope": "43Ca", "quadrupole_coupling_size_MHz": 2.04, "highest_NQR_line_MHz": 0.437}, "Ir": {"Vzz_1e21_V_per_m2": -1.73, "asymmetry": 0.5, "Vzz_axis": "along b", "isotope": "191Ir", "quadrupole_coupling_size_MHz": 34.1, "highest_NQR_line_MHz": 17.7}, "Zn1": {"Vzz_1e21_V_per_m2": -9.44, "asymmetry": 0.21, "isotope": "67Zn", "quadrupole_coupling_size_MHz": 27.9, "highest_NQR_line_MHz": 8.28}, "Zn2": {"Vzz_1e21_V_per_m2": -0.99, "asymmetry": 0.61, "isotope": "67Zn", "quadrupole_coupling_size_MHz": 2.93, "highest_NQR_line_MHz": 0.827}, "Zn3": {"Vzz_1e21_V_per_m2": -5.88, "asymmetry": 0.4, "isotope": "67Zn", "quadrupole_coupling_size_MHz": 17.4, "highest_NQR_line_MHz": 5.06}, "Zn4": {"Vzz_1e21_V_per_m2": -4.96, "asymmetry": 0.68, "isotope": "67Zn", "quadrupole_coupling_size_MHz": 14.6, "highest_NQR_line_MHz": 4.08}}}, "structure": {"cell": {"a": 5.091, "b": 12.697, "c": 6.664, "beta": 111.6}, "sites": [["Ca", "2a", 0, 0, 0], ["Ir", "2c", 0, 0, 0.5], ["Zn", "2d", 0, 0.5, 0.5], ["Zn", "4e", 0.25, 0.25, 0], ["Zn", "8j", 0.1135, 0.3878, 0.2196], ["Zn", "8j", 0.1599, 0.1746, 0.3571]], "relaxed_in": "r²SCAN", "starting_structure": "a calculated one from the Alexandria database"}, "ground_state": {"method": "r²SCAN", "program": "dft", "energy_above_hull_meV_per_atom": 33, "magnetic_order": "none"}, "notes_on_the_results": {"notes": ["At Ir, a coarser mesh of k-points changes the gradient by 21%.", "By Löwdin's projections in the DFT code, Ir's d orbitals hold 8.59 electrons, and dxy + dx²−y² − (dxz + dyz)/2 − dz² is −0.01, with z along the axis of Vzz. These counts move charge from anions to cations, so they compare only between sites with like neighbours, and to about 0.03 electron. A positive imbalance makes Vzz more positive, but uneven p orbitals, which aren't counted, often outweigh it.", "The gradient at Ir is less sure than the known error says."]}, "run_times": {"this_property": ["r²SCAN single point with electric field gradients (13 atoms, 1,029 k-points): 33 s on 16 vCPUs (Intel Xeon).", "r²SCAN single point with electric field gradients on a coarser k-mesh as a check (13 atoms, 450 k-points): 76 s on 4 vCPUs (Intel Xeon).", "r²SCAN single point (13 atoms, 450 k-points): 25 s on 16 vCPUs (AMD EPYC).", "Together these used 21 vCPU-minutes."]}}